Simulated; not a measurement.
{"material": "amorphous Y₀.₈Zr₀.₂O₀.₉₇N₀.₄₂ on GaN", "family": "amorphous insulators on GaN and silicon carbide", "design": {"channel": "GaN", "host": "Y", "guest": "Zr", "share": 0.2, "nitrogen": 0.3}, "what": "one periodic stack of amorphous Y₀.₈Zr₀.₂O₀.₉₇N₀.₄₂ and GaN(0001), with two interfaces", "formula": "Ga120Y36Zr9H18N142O48", "method": "Quenched from the melt with the learned potential PET-MAD, and partly relaxed in r²SCAN with the channel's inner planes held. The barriers use this stack's line-up, HSE06 edges for the channel, and dielectric-dependent PBE0 edges for the vibrating glass. The channel is two mirrored halves, whose backs are capped with hydrogen and face each other across a gap.", "check_against_measurements": {"summary": "Barriers for holes were compared with 18 photoemission values from three groups, mostly of simple oxides on GaN. A change of insulator within one group's values was 0.63 eV off, against 1.03 eV for predicting no change, but among the metal oxides alone it was hardly better than predicting no change. Barriers for electrons failed the same check (1.6 eV off, no better than no change), and oxynitrides, the interface's own dipole and the other properties are unchecked.", "properties": {"barrier for holes": {"bar": "missed, with an error in a change of 0.63 eV, where 0.5 was allowed and predicting no change gives 1.03", "least_change_taken_as_resolved": "0.65 eV"}}, "failed": {"barrier for electrons": "an error in a change of 1.63 eV, against a bar of 0.50 and 1.60 for predicting no change"}}, "known_limit": "Against 12 measured cases on GaN and SiC, ten of this method's conduction edges were within about 0.8 eV, as often high as low. MgO's was about 3 eV too low, and that of an oxide of Al and Ti 1.5 eV too high. So a change in the barrier for electrons between insulators was no better than predicting none.", "caveats": ["By our own rule, a cell is partly crystallised if its cations' strongest Bragg peak is over half a perfect crystal's. Glassy ones have 0.15 to 0.4 of it, and some lie between.", "The hybrid's gaps of these glasses can miss those of real films by about 2 eV either way. Silica's is 9.9 eV against a measured 8.9 (Afanas'ev and Stesmans, 2000), and MgO's barriers on GaN are 2.3 eV for holes and 0.1 for electrons, against a measured 1.2 and 2.8 (Supardan and colleagues, 2019)."], "quench_ps": 13.8, "partly_crystallised": false, "strongest_bragg_peak_of_the_cations": 0.231, "barriers_ev": {"electrons": 1.152, "holes": -0.53}, "r2scan_gap_at_one_k_point_ev": 1.383, "largest_force_left_ev_angstrom": 0.24, "structure_from_learned_potential": {"lattice_angstrom": [[9.567, 5.524, 0.0], [-9.567, 5.524, 0.0], [0.0, 0.0, 47.827]], "sites_fractional": [["Ga", 0.0004, 0.497, 0.5892], ["Ga", 0.1643, 0.8381, 0.5878], ["Ga", 0.986, 0.9917, 0.5878], ["Ga", 0.1669, 0.3333, 0.5855], ["Ga", 0.332, 0.6652, 0.5793], ["Ga", 0.3241, 0.1656, 0.5883], ["Ga", 0.5016, 0.5009, 0.5889], ["Ga", 0.6637, 0.8371, 0.5846], ["Ga", 0.4906, 0.9935, 0.5919], ["Ga", 0.6649, 0.3347, 0.5858], ["Ga", 0.8348, 0.6658, 0.5774], ["Ga", 0.8311, 0.1654, 0.5865], ["N", 0.1637, 0.6671, 0.5747], ["N", 0.3318, 0.0014, 0.5742], ["N", 0.156, 0.1605, 0.5735], ["N", 0.3373, 0.5008, 0.5725], ["N", 0.4955, 0.8353, 0.5726], ["N", 0.495, 0.3332, 0.5738], ["N", 0.6665, 0.667, 0.5733], ["N", 0.8298, 0.0001, 0.572], ["N", 0.6602, 0.1623, 0.5748], ["N", 0.8366, 0.499, 0.5727], ["N", 0.9997, 0.8343, 0.572], ["N", 0.9986, 0.3339, 0.5733], ["Ga", 0.1641, 0.6667, 0.5323], ["Ga", 0.3346, 0.0011, 0.5334], ["Ga", 0.1656, 0.1653, 0.5328], ["Ga", 0.334, 0.4983, 0.5314], ["Ga", 0.5007, 0.8363, 0.5316], ["Ga", 0.4985, 0.3327, 0.5329], ["Ga", 0.6641, 0.6662, 0.5314], ["Ga", 0.8344, 0.0011, 0.5319], ["Ga", 0.6651, 0.1648, 0.5334], ["Ga", 0.8338, 0.4971, 0.5313], ["Ga", 0.0027, 0.8365, 0.5311], ["Ga", 0.9996, 0.333, 0.5326], ["N", 0.0, 0.5, 0.519], ["N", 0.1667, 0.8333, 0.519], ["N", 0.0, 0.0, 0.519], ["N", 0.1667, 0.3333, 0.519], ["N", 0.3333, 0.6667, 0.519], ["N", 0.3333, 0.1667, 0.519], ["N", 0.5, 0.5, 0.519], ["N", 0.6667, 0.8333, 0.519], ["N", 0.5, 0.0, 0.519], ["N", 0.6667, 0.3333, 0.519], ["N", 0.8333, 0.6667, 0.519], ["N", 0.8333, 0.1667, 0.519], ["Ga", 0.0, 0.5, 0.478], ["Ga", 0.1667, 0.8333, 0.478], ["Ga", 0.0, 0.0, 0.478], ["Ga", 0.1667, 0.3333, 0.478], ["Ga", 0.3333, 0.6667, 0.478], ["Ga", 0.3333, 0.1667, 0.478], ["Ga", 0.5, 0.5, 0.478], ["Ga", 0.6667, 0.8333, 0.478], ["Ga", 0.5, 0.0, 0.478], ["Ga", 0.6667, 0.3333, 0.478], ["Ga", 0.8333, 0.6667, 0.478], ["Ga", 0.8333, 0.1667, 0.478], ["N", 0.1667, 0.6667, 0.4647], ["N", 0.3333, 1.0, 0.4647], ["N", 0.1667, 0.1667, 0.4647], ["N", 0.3333, 0.5, 0.4647], ["N", 0.5, 0.8333, 0.4647], ["N", 0.5, 0.3333, 0.4647], ["N", 0.6667, 0.6667, 0.4647], ["N", 0.8333, 1.0, 0.4647], ["N", 0.6667, 0.1667, 0.4647], ["N", 0.8333, 0.5, 0.4647], ["N", 0.0, 0.8333, 0.4647], ["N", 1.0, 0.3333, 0.4647], ["Ga", 0.1667, 0.6667, 0.4237], ["Ga", 0.3333, 1.0, 0.4237], ["Ga", 0.1667, 0.1667, 0.4237], ["Ga", 0.3333, 0.5, 0.4237], ["Ga", 0.5, 0.8333, 0.4237], ["Ga", 0.5, 0.3333, 0.4237], ["Ga", 0.6667, 0.6667, 0.4237], ["Ga", 0.8333, 1.0, 0.4237], ["Ga", 0.6667, 0.1667, 0.4237], ["Ga", 0.8333, 0.5, 0.4237], ["Ga", 0.0, 0.8333, 0.4237], ["Ga", 1.0, 0.3333, 0.4237], ["N", 0.0, 0.5, 0.4104], ["N", 0.1667, 0.8333, 0.4104], ["N", 0.0, 0.0, 0.4104], ["N", 0.1667, 0.3333, 0.4104], ["N", 0.3333, 0.6667, 0.4104], ["N", 0.3333, 0.1667, 0.4104], ["N", 0.5, 0.5, 0.4104], ["N", 0.6667, 0.8333, 0.4104], ["N", 0.5, 0.0, 0.4104], ["N", 0.6667, 0.3333, 0.4104], ["N", 0.8333, 0.6667, 0.4104], ["N", 0.8333, 0.1667, 0.4104], ["Ga", 0.0, 0.5, 0.3694], ["Ga", 0.1667, 0.8333, 0.3694], ["Ga", 0.0, 0.0, 0.3694], ["Ga", 0.1667, 0.3333, 0.3694], ["Ga", 0.3333, 0.6667, 0.3694], ["Ga", 0.3333, 0.1667, 0.3694], ["Ga", 0.5, 0.5, 0.3694], ["Ga", 0.6667, 0.8333, 0.3694], ["Ga", 0.5, 0.0, 0.3694], ["Ga", 0.6667, 0.3333, 0.3694], ["Ga", 0.8333, 0.6667, 0.3694], ["Ga", 0.8333, 0.1667, 0.3694], ["N", 0.1667, 0.6667, 0.3561], ["N", 0.3333, 1.0, 0.3561], ["N", 0.1667, 0.1667, 0.3561], ["N", 0.3333, 0.5, 0.3561], ["N", 0.5, 0.8333, 0.3561], ["N", 0.5, 0.3333, 0.3561], ["N", 0.6667, 0.6667, 0.3561], ["N", 0.8333, 1.0, 0.3561], ["N", 0.6667, 0.1667, 0.3561], ["N", 0.8333, 0.5, 0.3561], ["N", 0.0, 0.8333, 0.3561], ["N", 1.0, 0.3333, 0.3561], ["H", 0.3333, 1.0, 0.3347], ["H", 0.1667, 0.1667, 0.3347], ["H", 0.3333, 0.5, 0.3347], ["H", 0.5, 0.8333, 0.3347], ["H", 0.6667, 0.6667, 0.3347], ["H", 0.6667, 0.1667, 0.3347], ["H", 0.8333, 0.5, 0.3347], ["H", 0.0, 0.8333, 0.3347], ["H", 1.0, 0.3333, 0.3347], ["Ga", 0.0017, 0.5185, 0.9999], ["Ga", 0.1701, 0.8352, 0.0067], ["Ga", 0.9777, 0.99, 0.9956], ["Ga", 0.1691, 0.3351, 0.0049], ["Ga", 0.3369, 0.6734, 0.9999], ["Ga", 0.3326, 0.1572, 0.9994], ["Ga", 0.5171, 0.5173, 0.9984], ["Ga", 0.6913, 0.8506, 0.9961], ["Ga", 0.5238, 0.9979, 0.0001], ["Ga", 0.6626, 0.3286, 0.0001], ["Ga", 0.8556, 0.6653, 0.9976], ["Ga", 0.8425, 0.1816, 0.9973], ["N", 0.1722, 0.6706, 0.0154], ["N", 0.3454, 0.9976, 0.0133], ["N", 0.1606, 0.1594, 0.0098], ["N", 0.3407, 0.5038, 0.0114], ["N", 0.5104, 0.826, 0.0134], ["N", 0.4963, 0.3364, 0.0113], ["N", 0.6863, 0.6767, 0.0113], ["N", 0.8385, 0.0173, 0.0146], ["N", 0.6748, 0.1732, 0.0142], ["N", 0.8266, 0.493, 0.015], ["N", 0.0054, 0.8414, 0.0131], ["N", 0.0099, 0.351, 0.0131], ["Ga", 0.167, 0.6653, 0.0558], ["Ga", 0.3368, 0.0007, 0.0549], ["Ga", 0.1646, 0.1634, 0.0537], ["Ga", 0.336, 0.502, 0.0543], ["Ga", 0.5025, 0.8327, 0.054], ["Ga", 0.5005, 0.3347, 0.0535], ["Ga", 0.6702, 0.6695, 0.0529], ["Ga", 0.8331, 0.002, 0.0541], ["Ga", 0.6688, 0.168, 0.0544], ["Ga", 0.8318, 0.499, 0.0548], ["Ga", 0.9982, 0.8341, 0.0546], ["Ga", 0.9985, 0.3345, 0.0544], ["N", 0.0, 0.5, 0.0677], ["N", 0.1667, 0.8333, 0.0677], ["N", 0.0, 0.0, 0.0677], ["N", 0.1667, 0.3333, 0.0677], ["N", 0.3333, 0.6667, 0.0677], ["N", 0.3333, 0.1667, 0.0677], ["N", 0.5, 0.5, 0.0677], ["N", 0.6667, 0.8333, 0.0677], ["N", 0.5, 0.0, 0.0677], ["N", 0.6667, 0.3333, 0.0677], ["N", 0.8333, 0.6667, 0.0677], ["N", 0.8333, 0.1667, 0.0677], ["Ga", 0.0, 0.5, 0.1086], ["Ga", 0.1667, 0.8333, 0.1086], ["Ga", 0.0, 0.0, 0.1086], ["Ga", 0.1667, 0.3333, 0.1086], ["Ga", 0.3333, 0.6667, 0.1086], ["Ga", 0.3333, 0.1667, 0.1086], ["Ga", 0.5, 0.5, 0.1086], ["Ga", 0.6667, 0.8333, 0.1086], ["Ga", 0.5, 0.0, 0.1086], ["Ga", 0.6667, 0.3333, 0.1086], ["Ga", 0.8333, 0.6667, 0.1086], ["Ga", 0.8333, 0.1667, 0.1086], ["N", 0.1667, 0.6667, 0.122], ["N", 0.3333, 1.0, 0.122], ["N", 0.1667, 0.1667, 0.122], ["N", 0.3333, 0.5, 0.122], ["N", 0.5, 0.8333, 0.122], ["N", 0.5, 0.3333, 0.122], ["N", 0.6667, 0.6667, 0.122], ["N", 0.8333, 1.0, 0.122], ["N", 0.6667, 0.1667, 0.122], ["N", 0.8333, 0.5, 0.122], ["N", 0.0, 0.8333, 0.122], ["N", 1.0, 0.3333, 0.122], ["Ga", 0.1667, 0.6667, 0.1629], ["Ga", 0.3333, 1.0, 0.1629], ["Ga", 0.1667, 0.1667, 0.1629], ["Ga", 0.3333, 0.5, 0.1629], ["Ga", 0.5, 0.8333, 0.1629], ["Ga", 0.5, 0.3333, 0.1629], ["Ga", 0.6667, 0.6667, 0.1629], ["Ga", 0.8333, 1.0, 0.1629], ["Ga", 0.6667, 0.1667, 0.1629], ["Ga", 0.8333, 0.5, 0.1629], ["Ga", 0.0, 0.8333, 0.1629], ["Ga", 1.0, 0.3333, 0.1629], ["N", 0.0, 0.5, 0.1763], ["N", 0.1667, 0.8333, 0.1763], ["N", 0.0, 0.0, 0.1763], ["N", 0.1667, 0.3333, 0.1763], ["N", 0.3333, 0.6667, 0.1763], ["N", 0.3333, 0.1667, 0.1763], ["N", 0.5, 0.5, 0.1763], ["N", 0.6667, 0.8333, 0.1763], ["N", 0.5, 0.0, 0.1763], ["N", 0.6667, 0.3333, 0.1763], ["N", 0.8333, 0.6667, 0.1763], ["N", 0.8333, 0.1667, 0.1763], ["Ga", 0.0, 0.5, 0.2172], ["Ga", 0.1667, 0.8333, 0.2172], ["Ga", 0.0, 0.0, 0.2172], ["Ga", 0.1667, 0.3333, 0.2172], ["Ga", 0.3333, 0.6667, 0.2172], ["Ga", 0.3333, 0.1667, 0.2172], ["Ga", 0.5, 0.5, 0.2172], ["Ga", 0.6667, 0.8333, 0.2172], ["Ga", 0.5, 0.0, 0.2172], ["Ga", 0.6667, 0.3333, 0.2172], ["Ga", 0.8333, 0.6667, 0.2172], ["Ga", 0.8333, 0.1667, 0.2172], ["N", 0.1667, 0.6667, 0.2306], ["N", 0.3333, 1.0, 0.2306], ["N", 0.1667, 0.1667, 0.2306], ["N", 0.3333, 0.5, 0.2306], ["N", 0.5, 0.8333, 0.2306], ["N", 0.5, 0.3333, 0.2306], ["N", 0.6667, 0.6667, 0.2306], ["N", 0.8333, 1.0, 0.2306], ["N", 0.6667, 0.1667, 0.2306], ["N", 0.8333, 0.5, 0.2306], ["N", 0.0, 0.8333, 0.2306], ["N", 1.0, 0.3333, 0.2306], ["H", 0.3333, 1.0, 0.2519], ["H", 0.1667, 0.1667, 0.2519], ["H", 0.3333, 0.5, 0.2519], ["H", 0.5, 0.8333, 0.2519], ["H", 0.6667, 0.6667, 0.2519], ["H", 0.6667, 0.1667, 0.2519], ["H", 0.8333, 0.5, 0.2519], ["H", 0.0, 0.8333, 0.2519], ["H", 1.0, 0.3333, 0.2519], ["N", 0.1728, 0.4197, 0.7404], ["N", 0.6075, 0.9995, 0.9651], ["Y", 0.2515, 0.8428, 0.817], ["O", 0.3927, 0.9341, 0.8545], ["O", 0.6394, 0.7904, 0.6791], ["Y", 0.5477, 0.3091, 0.8123], ["O", 0.1032, 0.7641, 0.8906], ["Y", 0.1757, 0.5635, 0.7806], ["O", 0.959, 0.3672, 0.7896], ["N", 0.3843, 0.6103, 0.8866], ["N", 0.8635, 0.7376, 0.7382], ["O", 0.4678, 0.3045, 0.6798], ["O", 0.8175, 0.0698, 0.6943], ["O", 0.1425, 0.8472, 0.6256], ["Y", 0.0516, 0.2033, 0.7174], ["O", 0.3544, 0.8899, 0.9167], ["O", 0.6759, 0.3651, 0.6234], ["O", 0.8453, 0.155, 0.6247], ["N", 0.1038, 0.1488, 0.7996], ["O", 0.5356, 0.0959, 0.7185], ["Y", 0.0893, 0.7958, 0.7197], ["O", 0.4287, 0.2032, 0.905], ["Y", 0.5023, 0.0792, 0.9382], ["N", 0.5164, 0.5761, 0.7337], ["N", 0.8322, 0.7987, 0.8781], ["Zr", 0.1292, 0.0239, 0.6481], ["Y", 0.8136, 0.2282, 0.8767], ["N", 0.8128, 0.6239, 0.6741], ["Y", 0.3225, 0.3309, 0.8825], ["Y", 0.6034, 0.0273, 0.8274], ["N", 0.2785, 0.3584, 0.9286], ["Y", 0.283, 0.9922, 0.8849], ["O", 0.6455, 0.3107, 0.9604], ["O", 0.8361, 0.1147, 0.8406], ["N", 0.3027, 0.1701, 0.6275], ["Y", 0.0197, 0.3033, 0.6493], ["O", 0.1869, 0.107, 0.8679], ["Y", 0.2708, 0.8277, 0.6566], ["O", 0.4621, 0.4081, 0.8421], ["O", 0.3522, 0.7833, 0.7822], ["Zr", 0.742, 0.2019, 0.7066], ["Y", 0.6465, 0.6749, 0.8469], ["Y", 0.5013, 0.8425, 0.8864], ["O", 0.0403, 0.5859, 0.7447], ["O", 0.5867, 0.8355, 0.8453], ["Zr", 0.8973, 0.6496, 0.8783], ["Y", 0.7199, 0.7111, 0.6451], ["O", 0.7614, 0.4616, 0.7853], ["Y", 0.159, 0.7084, 0.9347], ["Y", 0.4497, 0.6937, 0.7042], ["O", 0.1166, 0.1834, 0.6716], ["N", 0.0746, 0.4877, 0.9195], ["Y", 0.4697, 0.9826, 0.7589], ["Y", 0.4589, 0.3304, 0.9425], ["Y", 0.7739, 0.8827, 0.7224], ["Y", 0.7524, 0.7236, 0.9297], ["O", 0.1605, 0.3509, 0.8584], ["Y", 0.3945, 0.5953, 0.933], ["Zr", 0.1333, 0.518, 0.7077], ["Y", 0.347, 0.3778, 0.654], ["Y", 0.5064, 0.1921, 0.6449], ["Y", 0.8935, 0.4576, 0.8252], ["O", 0.6845, 0.2529, 0.8367], ["Y", 0.8354, 0.4522, 0.6573], ["N", 0.9549, 0.3745, 0.6891], ["O", 0.0935, 0.8739, 0.795], ["Zr", 0.0634, 0.3018, 0.9298], ["O", 0.6547, 0.841, 0.622], ["O", 0.5478, 0.5531, 0.9584], ["O", 0.2554, 0.9656, 0.744], ["N", 0.2039, 0.9588, 0.6812], ["Zr", 0.8617, 0.4112, 0.7561], ["O", 0.3489, 0.1274, 0.9622], ["Y", 0.9018, 0.1359, 0.7861], ["N", 0.9299, 0.1413, 0.9033], ["O", 0.9366, 0.0418, 0.7472], ["Zr", 0.7629, 0.0248, 0.9388], ["O", 0.2491, 0.2097, 0.7354], ["O", 0.5706, 0.8525, 0.7373], ["O", 0.2771, 0.4941, 0.682], ["O", 0.737, 0.3815, 0.7228], ["O", 0.9234, 0.4535, 0.8695], ["O", 0.196, 0.3713, 0.6227], ["O", 0.8146, 0.6016, 0.8366], ["O", 0.8357, 0.2218, 0.7452], ["Zr", 0.2251, 0.0814, 0.779], ["O", 0.654, 0.9915, 0.7865], ["Y", 0.963, 0.0366, 0.8656], ["Y", 0.258, 0.3472, 0.8188], ["N", 0.9024, 0.2272, 0.9592], ["O", 0.6179, 0.8094, 0.9217], ["O", 0.6501, 0.0814, 0.9058], ["O", 0.387, 0.3063, 0.7842], ["N", 0.4735, 0.9745, 0.6321], ["Y", 0.5404, 0.7448, 0.7784], ["Y", 0.8499, 0.4376, 0.9397], ["Y", 0.8714, 0.717, 0.7856], ["O", 0.3028, 0.6786, 0.9624], ["O", 0.9998, 0.486, 0.6276], ["O", 0.5244, 0.529, 0.6271], ["N", 0.7754, 0.5467, 0.9117], ["N", 0.2506, 0.7278, 0.6995], ["N", 0.8417, 0.9002, 0.9638], ["Y", 0.1637, 0.5432, 0.8705], ["O", 0.9452, 0.9343, 0.6254], ["N", 0.1298, 0.6111, 0.8243], ["Zr", 0.3497, 0.4142, 0.7522], ["O", 0.7009, 0.7342, 0.8018], ["Y", 0.6782, 0.9967, 0.6512], ["Y", 0.6982, 0.553, 0.7142], ["Y", 0.3571, 0.1291, 0.7093], ["N", 0.4108, 0.0772, 0.7969], ["N", 0.972, 0.6276, 0.9679], ["O", 0.6881, 0.2064, 0.6666], ["O", 0.3516, 0.5282, 0.7886]]}, "structure_after_r2scan": {"lattice_angstrom": [[9.567, 5.524, 0.0], [-9.567, 5.524, 0.0], [0.0, 0.0, 47.827]], "sites_fractional": [["Ga", 0.9991, 0.4961, 0.5897], ["Ga", 0.164, 0.8373, 0.588], ["Ga", 0.9856, 0.9915, 0.5878], ["Ga", 0.1658, 0.3329, 0.5858], ["Ga", 0.332, 0.6646, 0.5801], ["Ga", 0.3225, 0.1643, 0.5883], ["Ga", 0.5002, 0.4994, 0.5888], ["Ga", 0.6635, 0.8365, 0.585], ["Ga", 0.4892, 0.9917, 0.5919], ["Ga", 0.6643, 0.3344, 0.586], ["Ga", 0.8353, 0.6662, 0.5784], ["Ga", 0.8303, 0.1644, 0.5866], ["N", 0.1633, 0.6662, 0.5748], ["N", 0.3309, 0.0003, 0.5741], ["N", 0.1551, 0.1604, 0.5734], ["N", 0.3364, 0.5001, 0.5724], ["N", 0.4953, 0.8341, 0.5726], ["N", 0.4944, 0.3325, 0.5736], ["N", 0.6662, 0.6663, 0.5733], ["N", 0.8293, 0.9993, 0.5719], ["N", 0.66, 0.1623, 0.5748], ["N", 0.836, 0.4989, 0.5729], ["N", 0.9997, 0.8343, 0.5719], ["N", 0.9977, 0.3335, 0.5733], ["Ga", 0.1642, 0.6667, 0.5326], ["Ga", 0.3345, 0.001, 0.5336], ["Ga", 0.1653, 0.1653, 0.5329], ["Ga", 0.3339, 0.4985, 0.5317], ["Ga", 0.5005, 0.8361, 0.5319], ["Ga", 0.4983, 0.3325, 0.5331], ["Ga", 0.6644, 0.6662, 0.5318], ["Ga", 0.8343, 0.0011, 0.532], ["Ga", 0.6649, 0.1647, 0.5336], ["Ga", 0.8338, 0.4974, 0.5317], ["Ga", 0.0024, 0.8363, 0.5314], ["Ga", 0.9994, 0.333, 0.5328], ["N", 0.0, 0.5, 0.519], ["N", 0.1667, 0.8333, 0.519], ["N", 0.0, 0.0, 0.519], ["N", 0.1667, 0.3333, 0.519], ["N", 0.3333, 0.6667, 0.519], ["N", 0.3333, 0.1667, 0.519], ["N", 0.5, 0.5, 0.519], ["N", 0.6667, 0.8333, 0.519], ["N", 0.5, 0.0, 0.519], ["N", 0.6667, 0.3333, 0.519], ["N", 0.8333, 0.6667, 0.519], ["N", 0.8333, 0.1667, 0.519], ["Ga", 0.0, 0.5, 0.478], ["Ga", 0.1667, 0.8333, 0.478], ["Ga", 0.0, 0.0, 0.478], ["Ga", 0.1667, 0.3333, 0.478], ["Ga", 0.3333, 0.6667, 0.478], ["Ga", 0.3333, 0.1667, 0.478], ["Ga", 0.5, 0.5, 0.478], ["Ga", 0.6667, 0.8333, 0.478], ["Ga", 0.5, 0.0, 0.478], ["Ga", 0.6667, 0.3333, 0.478], ["Ga", 0.8333, 0.6667, 0.478], ["Ga", 0.8333, 0.1667, 0.478], ["N", 0.1667, 0.6667, 0.4647], ["N", 0.3333, 1.0, 0.4647], ["N", 0.1667, 0.1667, 0.4647], ["N", 0.3333, 0.5, 0.4647], ["N", 0.5, 0.8333, 0.4647], ["N", 0.5, 0.3333, 0.4647], ["N", 0.6667, 0.6667, 0.4647], ["N", 0.8333, 1.0, 0.4647], ["N", 0.6667, 0.1667, 0.4647], ["N", 0.8333, 0.5, 0.4647], ["N", 0.0, 0.8333, 0.4647], ["N", 1.0, 0.3333, 0.4647], ["Ga", 0.1667, 0.6667, 0.4237], ["Ga", 0.3333, 1.0, 0.4237], ["Ga", 0.1667, 0.1667, 0.4237], ["Ga", 0.3333, 0.5, 0.4237], ["Ga", 0.5, 0.8333, 0.4237], ["Ga", 0.5, 0.3333, 0.4237], ["Ga", 0.6667, 0.6667, 0.4237], ["Ga", 0.8333, 1.0, 0.4237], ["Ga", 0.6667, 0.1667, 0.4237], ["Ga", 0.8333, 0.5, 0.4237], ["Ga", 0.0, 0.8333, 0.4237], ["Ga", 1.0, 0.3333, 0.4237], ["N", 0.0, 0.5, 0.4104], ["N", 0.1667, 0.8333, 0.4104], ["N", 0.0, 0.0, 0.4104], ["N", 0.1667, 0.3333, 0.4104], ["N", 0.3333, 0.6667, 0.4104], ["N", 0.3333, 0.1667, 0.4104], ["N", 0.5, 0.5, 0.4104], ["N", 0.6667, 0.8333, 0.4104], ["N", 0.5, 0.0, 0.4104], ["N", 0.6667, 0.3333, 0.4104], ["N", 0.8333, 0.6667, 0.4104], ["N", 0.8333, 0.1667, 0.4104], ["Ga", 0.0, 0.5, 0.3694], ["Ga", 0.1667, 0.8333, 0.3694], ["Ga", 0.0, 0.0, 0.3694], ["Ga", 0.1667, 0.3333, 0.3694], ["Ga", 0.3333, 0.6667, 0.3694], ["Ga", 0.3333, 0.1667, 0.3694], ["Ga", 0.5, 0.5, 0.3694], ["Ga", 0.6667, 0.8333, 0.3694], ["Ga", 0.5, 0.0, 0.3694], ["Ga", 0.6667, 0.3333, 0.3694], ["Ga", 0.8333, 0.6667, 0.3694], ["Ga", 0.8333, 0.1667, 0.3694], ["N", 0.1667, 0.6667, 0.3561], ["N", 0.3333, 1.0, 0.3561], ["N", 0.1667, 0.1667, 0.3561], ["N", 0.3333, 0.5, 0.3561], ["N", 0.5, 0.8333, 0.3561], ["N", 0.5, 0.3333, 0.3561], ["N", 0.6667, 0.6667, 0.3561], ["N", 0.8333, 1.0, 0.3561], ["N", 0.6667, 0.1667, 0.3561], ["N", 0.8333, 0.5, 0.3561], ["N", 0.0, 0.8333, 0.3561], ["N", 1.0, 0.3333, 0.3561], ["H", 0.3333, 1.0, 0.3347], ["H", 0.1667, 0.1667, 0.3347], ["H", 0.3333, 0.5, 0.3347], ["H", 0.5, 0.8333, 0.3347], ["H", 0.6667, 0.6667, 0.3347], ["H", 0.6667, 0.1667, 0.3347], ["H", 0.8333, 0.5, 0.3347], ["H", 0.0, 0.8333, 0.3347], ["H", 1.0, 0.3333, 0.3347], ["Ga", 0.0042, 0.5188, 0.0004], ["Ga", 0.162, 0.8251, 0.0023], ["Ga", 0.9744, 0.9853, 0.996], ["Ga", 0.1661, 0.3321, 0.0043], ["Ga", 0.3333, 0.6675, 0.0009], ["Ga", 0.3317, 0.1582, 0.9988], ["Ga", 0.5161, 0.5125, 0.9993], ["Ga", 0.6884, 0.846, 0.9966], ["Ga", 0.5185, 0.9932, 0.9998], ["Ga", 0.659, 0.3245, 0.0008], ["Ga", 0.8532, 0.6652, 0.9978], ["Ga", 0.8421, 0.178, 0.9985], ["N", 0.1724, 0.6696, 0.016], ["N", 0.3386, 0.9922, 0.0117], ["N", 0.1591, 0.1577, 0.0101], ["N", 0.3393, 0.4994, 0.0121], ["N", 0.5073, 0.8225, 0.0136], ["N", 0.4953, 0.3334, 0.0126], ["N", 0.6837, 0.6733, 0.0122], ["N", 0.8359, 0.0128, 0.0152], ["N", 0.6719, 0.1685, 0.0144], ["N", 0.8257, 0.4912, 0.0145], ["N", 0.0038, 0.8389, 0.0133], ["N", 0.0085, 0.3495, 0.0136], ["Ga", 0.1672, 0.6666, 0.0557], ["Ga", 0.3351, 0.9987, 0.0535], ["Ga", 0.1643, 0.163, 0.0532], ["Ga", 0.3355, 0.501, 0.0541], ["Ga", 0.5021, 0.8321, 0.0538], ["Ga", 0.4998, 0.334, 0.0537], ["Ga", 0.67, 0.6692, 0.0531], ["Ga", 0.8329, 0.0013, 0.0544], ["Ga", 0.6682, 0.1672, 0.0543], ["Ga", 0.8316, 0.4989, 0.0545], ["Ga", 0.9994, 0.8343, 0.0542], ["Ga", 0.999, 0.3349, 0.0544], ["N", 0.0, 0.5, 0.0677], ["N", 0.1667, 0.8333, 0.0677], ["N", 0.0, 0.0, 0.0677], ["N", 0.1667, 0.3333, 0.0677], ["N", 0.3333, 0.6667, 0.0677], ["N", 0.3333, 0.1667, 0.0677], ["N", 0.5, 0.5, 0.0677], ["N", 0.6667, 0.8333, 0.0677], ["N", 0.5, 0.0, 0.0677], ["N", 0.6667, 0.3333, 0.0677], ["N", 0.8333, 0.6667, 0.0677], ["N", 0.8333, 0.1667, 0.0677], ["Ga", 0.0, 0.5, 0.1086], ["Ga", 0.1667, 0.8333, 0.1086], ["Ga", 0.0, 0.0, 0.1086], ["Ga", 0.1667, 0.3333, 0.1086], ["Ga", 0.3333, 0.6667, 0.1086], ["Ga", 0.3333, 0.1667, 0.1086], ["Ga", 0.5, 0.5, 0.1086], ["Ga", 0.6667, 0.8333, 0.1086], ["Ga", 0.5, 0.0, 0.1086], ["Ga", 0.6667, 0.3333, 0.1086], ["Ga", 0.8333, 0.6667, 0.1086], ["Ga", 0.8333, 0.1667, 0.1086], ["N", 0.1667, 0.6667, 0.122], ["N", 0.3333, 1.0, 0.122], ["N", 0.1667, 0.1667, 0.122], ["N", 0.3333, 0.5, 0.122], ["N", 0.5, 0.8333, 0.122], ["N", 0.5, 0.3333, 0.122], ["N", 0.6667, 0.6667, 0.122], ["N", 0.8333, 1.0, 0.122], ["N", 0.6667, 0.1667, 0.122], ["N", 0.8333, 0.5, 0.122], ["N", 0.0, 0.8333, 0.122], ["N", 1.0, 0.3333, 0.122], ["Ga", 0.1667, 0.6667, 0.1629], ["Ga", 0.3333, 1.0, 0.1629], ["Ga", 0.1667, 0.1667, 0.1629], ["Ga", 0.3333, 0.5, 0.1629], ["Ga", 0.5, 0.8333, 0.1629], ["Ga", 0.5, 0.3333, 0.1629], ["Ga", 0.6667, 0.6667, 0.1629], ["Ga", 0.8333, 1.0, 0.1629], ["Ga", 0.6667, 0.1667, 0.1629], ["Ga", 0.8333, 0.5, 0.1629], ["Ga", 0.0, 0.8333, 0.1629], ["Ga", 1.0, 0.3333, 0.1629], ["N", 0.0, 0.5, 0.1763], ["N", 0.1667, 0.8333, 0.1763], ["N", 0.0, 0.0, 0.1763], ["N", 0.1667, 0.3333, 0.1763], ["N", 0.3333, 0.6667, 0.1763], ["N", 0.3333, 0.1667, 0.1763], ["N", 0.5, 0.5, 0.1763], ["N", 0.6667, 0.8333, 0.1763], ["N", 0.5, 0.0, 0.1763], ["N", 0.6667, 0.3333, 0.1763], ["N", 0.8333, 0.6667, 0.1763], ["N", 0.8333, 0.1667, 0.1763], ["Ga", 0.0, 0.5, 0.2172], ["Ga", 0.1667, 0.8333, 0.2172], ["Ga", 0.0, 0.0, 0.2172], ["Ga", 0.1667, 0.3333, 0.2172], ["Ga", 0.3333, 0.6667, 0.2172], ["Ga", 0.3333, 0.1667, 0.2172], ["Ga", 0.5, 0.5, 0.2172], ["Ga", 0.6667, 0.8333, 0.2172], ["Ga", 0.5, 0.0, 0.2172], ["Ga", 0.6667, 0.3333, 0.2172], ["Ga", 0.8333, 0.6667, 0.2172], ["Ga", 0.8333, 0.1667, 0.2172], ["N", 0.1667, 0.6667, 0.2306], ["N", 0.3333, 1.0, 0.2306], ["N", 0.1667, 0.1667, 0.2306], ["N", 0.3333, 0.5, 0.2306], ["N", 0.5, 0.8333, 0.2306], ["N", 0.5, 0.3333, 0.2306], ["N", 0.6667, 0.6667, 0.2306], ["N", 0.8333, 1.0, 0.2306], ["N", 0.6667, 0.1667, 0.2306], ["N", 0.8333, 0.5, 0.2306], ["N", 0.0, 0.8333, 0.2306], ["N", 1.0, 0.3333, 0.2306], ["H", 0.3333, 1.0, 0.2519], ["H", 0.1667, 0.1667, 0.2519], ["H", 0.3333, 0.5, 0.2519], ["H", 0.5, 0.8333, 0.2519], ["H", 0.6667, 0.6667, 0.2519], ["H", 0.6667, 0.1667, 0.2519], ["H", 0.8333, 0.5, 0.2519], ["H", 0.0, 0.8333, 0.2519], ["H", 1.0, 0.3333, 0.2519], ["N", 0.1724, 0.4196, 0.7399], ["N", 0.5956, 0.9887, 0.9649], ["Y", 0.2533, 0.8479, 0.816], ["O", 0.3881, 0.9352, 0.8552], ["O", 0.6356, 0.7871, 0.6795], ["Y", 0.5464, 0.3075, 0.8136], ["O", 0.0852, 0.7432, 0.8895], ["Y", 0.1752, 0.5688, 0.7794], ["O", 0.9593, 0.3666, 0.7874], ["N", 0.3149, 0.6575, 0.9], ["N", 0.8689, 0.7457, 0.7379], ["O", 0.463, 0.3, 0.6787], ["O", 0.8154, 0.0699, 0.6931], ["O", 0.1388, 0.8434, 0.6254], ["Y", 0.0638, 0.208, 0.7156], ["O", 0.3354, 0.9049, 0.9201], ["O", 0.6721, 0.3651, 0.6234], ["O", 0.8431, 0.1524, 0.6245], ["N", 0.1079, 0.1585, 0.7973], ["O", 0.5306, 0.0879, 0.7165], ["Y", 0.0972, 0.799, 0.7209], ["O", 0.4181, 0.1962, 0.903], ["Y", 0.4999, 0.085, 0.939], ["N", 0.5141, 0.571, 0.7333], ["N", 0.8156, 0.7754, 0.8792], ["Zr", 0.1273, 0.0208, 0.6478], ["Y", 0.8246, 0.2348, 0.881], ["N", 0.808, 0.621, 0.6731], ["Y", 0.304, 0.2977, 0.8815], ["Y", 0.6041, 0.0209, 0.8299], ["N", 0.2837, 0.3667, 0.9255], ["Y", 0.2642, 0.9755, 0.8852], ["O", 0.6416, 0.3064, 0.9617], ["O", 0.8209, 0.0971, 0.8466], ["N", 0.3001, 0.1665, 0.6271], ["Y", 0.016, 0.3024, 0.6493], ["O", 0.1615, 0.0846, 0.8688], ["Y", 0.2672, 0.8254, 0.6569], ["O", 0.4551, 0.4057, 0.8434], ["O", 0.3553, 0.789, 0.7813], ["Zr", 0.7384, 0.1981, 0.7062], ["Y", 0.6438, 0.6636, 0.8452], ["Y", 0.4919, 0.8499, 0.8881], ["O", 0.0379, 0.5841, 0.7435], ["O", 0.5565, 0.805, 0.8466], ["Zr", 0.8763, 0.6218, 0.8788], ["Y", 0.7113, 0.706, 0.6455], ["O", 0.7615, 0.4653, 0.7835], ["Y", 0.1697, 0.691, 0.929], ["Y", 0.4468, 0.6905, 0.7049], ["O", 0.1154, 0.1816, 0.6702], ["N", 0.0154, 0.4377, 0.9157], ["Y", 0.4836, 0.9925, 0.7595], ["Y", 0.4708, 0.3414, 0.939], ["Y", 0.7751, 0.8872, 0.7217], ["Y", 0.7559, 0.7237, 0.9288], ["O", 0.1733, 0.3671, 0.8583], ["Y", 0.4039, 0.6019, 0.9352], ["Zr", 0.1302, 0.5179, 0.7078], ["Y", 0.3422, 0.3748, 0.6542], ["Y", 0.504, 0.1899, 0.6449], ["Y", 0.8867, 0.4516, 0.823], ["O", 0.6853, 0.2477, 0.8346], ["Y", 0.829, 0.4479, 0.6581], ["N", 0.9521, 0.3684, 0.6899], ["O", 0.0957, 0.8794, 0.794], ["Zr", 0.0592, 0.2928, 0.9297], ["O", 0.652, 0.8393, 0.622], ["O", 0.5524, 0.5496, 0.9602], ["O", 0.2621, 0.9711, 0.744], ["N", 0.2023, 0.9583, 0.6811], ["Zr", 0.8548, 0.4076, 0.7552], ["O", 0.3519, 0.1469, 0.9615], ["Y", 0.8994, 0.137, 0.7843], ["N", 0.924, 0.1221, 0.9058], ["O", 0.9336, 0.0548, 0.7452], ["Zr", 0.759, 0.0201, 0.9399], ["O", 0.2526, 0.2118, 0.7349], ["O", 0.5732, 0.8513, 0.738], ["O", 0.2714, 0.4888, 0.6819], ["O", 0.7385, 0.3844, 0.7201], ["O", 0.9164, 0.4526, 0.8665], ["O", 0.193, 0.3717, 0.6226], ["O", 0.7894, 0.5769, 0.8373], ["O", 0.7884, 0.2032, 0.7481], ["Zr", 0.2304, 0.0876, 0.7784], ["O", 0.6559, 0.9858, 0.7889], ["Y", 0.937, 0.0085, 0.8685], ["Y", 0.258, 0.3531, 0.8182], ["N", 0.9049, 0.2137, 0.961], ["O", 0.6112, 0.7959, 0.9205], ["O", 0.6489, 0.0828, 0.9076], ["O", 0.3927, 0.3116, 0.7845], ["N", 0.4697, 0.9706, 0.6318], ["Y", 0.5413, 0.7476, 0.7796], ["Y", 0.8476, 0.4401, 0.9426], ["Y", 0.8763, 0.7195, 0.7845], ["O", 0.2842, 0.6483, 0.9637], ["O", 0.9948, 0.4833, 0.6278], ["O", 0.5176, 0.526, 0.6268], ["N", 0.7568, 0.5295, 0.9136], ["N", 0.2506, 0.7276, 0.6995], ["N", 0.8346, 0.8905, 0.965], ["Y", 0.1487, 0.5454, 0.8685], ["O", 0.944, 0.9337, 0.625], ["N", 0.123, 0.6145, 0.8223], ["Zr", 0.3495, 0.4143, 0.7527], ["O", 0.7073, 0.7367, 0.8016], ["Y", 0.6765, 0.9956, 0.6513], ["Y", 0.7031, 0.5598, 0.7145], ["Y", 0.3595, 0.1292, 0.7092], ["N", 0.4101, 0.0794, 0.7969], ["N", 0.9898, 0.639, 0.9691], ["O", 0.6853, 0.2039, 0.6659], ["O", 0.3506, 0.5323, 0.7882]]}, "definitions": "The barrier for holes is the channel's valence edge less the insulator's, and that for electrons is the insulator's conduction edge less the channel's. By our own rule, the glass's valence edge passes over one filled level for every 20 anions, which in oxides usually puts it 0.2 to 0.7 eV under the highest, and with nitrogen can put it further. Its conduction edge passes over up to as many empty levels that are spread over fewer than ten atoms.", "run_times": ["r²SCAN and HSE06 on the channel's crystal (4 atoms): 11 s on 16 vCPUs (Intel Xeon).", "melt, quench and vibrations of the glass with PET-MAD, 6 runs (98 atoms): 1,436 to 1,898 s each on 4 vCPUs (AMD EPYC).", "r²SCAN relaxation of the glass in the DFT code, 6 runs (98 atoms): 156 to 462 s each on 16 vCPUs (AMD EPYC, Intel Xeon).", "levels of the glass in the DFT code, once with HSE06 and twice with dielectric-dependent PBE0, 6 runs (98 atoms): 207 to 1,014 s each on 16 vCPUs (AMD EPYC).", "melt and quench of the insulator on the channel with PET-MAD, 10 runs (283 atoms): 673 to 2,018 s each on 16 vCPUs (AMD EPYC, Intel Xeon).", "r²SCAN relaxation of the stack in the DFT code, 10 runs (373 atoms): 338 to 889 s each on 16 vCPUs (AMD EPYC, Intel Xeon)."]}